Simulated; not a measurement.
{"formula": "HfHSeBr", "space_group": "R3m", "property": "band gap", "method": {"name": "HSE06, without phonons or spin–orbit coupling, but for the values that name the coupling", "program": "dft", "known_error": "In our tests on 150 semiconductors to which it gave 1 to 4 eV, HSE06 missed the measured gap by 0.3 eV on average, and was up to about 1 eV too narrow in ionic ones."}, "notes": ["HSE06's band edges were sought on its k-mesh, at points where the ground state's bands lie at or near their edges, and where its own levels pointed to a narrower gap. So a place that symmetry doesn't fix is usually taken from those bands, and is only rough.", "The change that spin–orbit coupling makes to the gap is from HSE06 made self-consistent with it.", "In our tests on 16 gaps under 4 eV, HSE06 with the coupling was 0.2 eV narrower than measured on average, and it can be 1 eV narrower in an ionic crystal.", "Coordinates of k are in the reciprocal axes of the conventional cell."], "structure": {"cell": {"a": 3.561, "c": 20.461}, "sites": [["Hf", "3a", 0, 0, 0], ["H", "3a", 0, 0, 0.3385], ["Se", "3a", 0, 0, 0.5835], ["Br", "3a", 0, 0, 0.7606]], "relaxed_in": "r²SCAN+rVV10", "starting_structure": "a calculated one from the Alexandria database"}, "values": {"band_gap_eV": 2.69, "gap_type": "indirect", "valence_top_at": "near k = (0.05, 0.05, 1.5)", "conduction_bottom_at": "near k = (0.19, 0, 0.06)", "least_direct_gap_eV": 3.01, "least_direct_gap_at": "near k = (0.03, 0.03, 1.5)", "band_gap_with_spin_orbit_eV": 2.49, "least_direct_gap_with_spin_orbit_eV": 2.85}, "ground_state": {"method": "r²SCAN+rVV10", "program": "dft", "energy_above_hull_meV_per_atom": 0, "band_gap_eV": 2.22, "band_gap_with_spin_orbit_eV": 2.03, "magnetic_order": "none"}, "run_times": {"this_property": ["HSE06 single point with band energies, 2 runs (4 atoms): 8 s (50 k-points, bands at 5 k-points) and 28 s (196 k-points, bands at 4 k-points) on 16 vCPUs (Intel Xeon).", "HSE06+SOC single point with band energies (4 atoms, 50 k-points, bands at 5 k-points): 55 s on 16 vCPUs (Intel Xeon).", "Together these used 24 vCPU-minutes."]}}